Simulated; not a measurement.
{"material": "Hf₂Ga on Ge(111)", "family": "metallic compounds on silicon and germanium", "design": {"semiconductor": "Ge", "face": "(111)", "contact": "Hf2Ga"}, "name": "Hf₂Ga on Ge(111)", "semiconductor": "Ge", "semiconductor_face": "(111)", "contact": "Hf2Ga", "contact_structure": "relaxed from COD 1524524", "contact_space_group": "I4/mcm", "spin": "none, so any magnetic order is left out", "terminating_element": null, "segregated_element": null, "method": "Periodic cells of alternating semiconductor and contact, each with two interfaces and its own orientation of the contact, which takes the strain. The learned potential PET-MAD chose each cell's endings and arrangement. Our DFT code then relaxed all but the semiconductor's middle in r²SCAN (PAW, 480 eV). A barrier joins r²SCAN's Fermi level to the bulk's HSE06 band edges through the electrostatic potential in that middle, with spin–orbit coupling in the valence edge. It and the interface energy are means of the cell's two interfaces. The interface energy is against the bulk semiconductor and the strained contact, whose strain energy is the learned potential's, at the chemical potentials given, which are in the middle of any range that is left free, and against the pure element for any added atoms. That with no reservoir has each cell at the potentials that favour it least, of those that the two crystals allow. A relaxation has settled once its forces are under 0.12 eV/Å and the next step promises under 0.03 eV, or once they are under 0.35 eV/Å and two steps have gained under 0.03 eV.", "check_against_measurements": {"summary": "This method failed its comparison with measurements on such contacts. Against published barriers of 12 compound contacts on Si and Ge, half of them sputtered nitrides and most with one reading, it was 0.30 eV off (root mean square). The difference between two contacts was 0.36 eV off, which is worse than the 0.26 eV of predicting none, and had the right sign in only 7 of 18 pairs that differ by 0.2 eV or more. Three of the nitrides, including the worst miss, had an amorphous layer at the interface, which the calculation lacks, but it fails without them too. SiGe and interface energies are unchecked. So these values are this method's, and aren't known to be a real contact's.", "properties": {}}, "known_limit": "In the comparison with measurements, six of the seven contacts on Ge whose electron barriers were calculated under 0.35 eV measure 0.49 to 0.60 eV. So a low calculated electron barrier on Ge, or a high one for holes, is probably not a real contact's.", "notes": ["every interface is clean and at 0 K; the search lets the outer 3 to 4 Å of each crystal mix, which for a reactive metal can take up most or all of the contact, as that may be only 11 Å thick", "the search is short and can miss the lowest arrangement, and the barriers have no image lowering or band bending", "the k-mesh is shifted to leave out the zone's centre, so states at a band's very edge aren't sampled; a negative barrier means that the Fermi level lies in the band, and its size is rough", "VASP supplied the band edges' small steps from the k-mesh to the true extrema, and the spin–orbit shift"], "caution": "Some of these results are doubtful; see the notes after them.", "electron_barrier_eV": 0.45, "hole_barrier_eV": 0.2, "hse06_band_gap_eV": 0.65, "interface_energy_J_per_m2": 0.15, "interface_energy_with_no_reservoir_J_per_m2": 0.4, "values_are": "means over the cells", "cells_without_a_result": 0, "barrier_standard_error_eV": 0.08, "barrier_standard_error_is": "from the difference between a cell's two interfaces", "chemical_potentials_against_the_elements_eV": {"Ge": 0.0, "Hf": -0.35, "Ga": -0.7}, "cells": [{"contact_face": "(110)", "contact_strains_percent": [0.8, -2.6], "area_angstrom2": 97.6, "formula": "Ga24Ge103Hf56", "electron_barrier_eV": 0.45, "hole_barrier_eV": 0.2, "interface_energy_J_per_m2": 0.14, "rough_electron_barriers_at_the_semiconductors_upper_and_lower_faces_from_the_field_in_its_middle_eV": [0.54, 0.35], "depth_of_the_deepest_atom_whose_bonding_differs_from_the_bulks_angstrom": 4.2, "k_mesh": [4, 4, 1], "largest_force_eV_per_angstrom": 0.157, "relaxation_settled": true, "thickest_mixed_layer_angstrom": 3.6, "contact_atoms": 80, "contact_atoms_over_3.6_angstrom_from_the_semiconductors": 46, "structure_from_the_learned_potential": {"lattice_angstrom": [[-2.007, 10.427, 0.0], [-8.027, -6.951, 0.0], [-2.986, -5.425, 39.514]], "species": ["Ga", "Ga", "Ga", "Ga", "Ga", "Ga", "Ga", "Ga", "Hf", "Hf", "Hf", "Hf", "Ge", "Ge", "Hf", "Hf", "Hf", "Hf", "Hf", "Hf", "Ge", "Ge", "Ge", "Hf", "Ge", "Ge", "Ge", "Ge", "Ge", "Ge", "Ge", "Ge", "Hf", "Ge", "Ge", "Ge", "Ge", "Ge", "Ge", "Ge", "Ge", "Ge", "Ge", "Ge", "Ge", "Ge", "Ge", "Ge", "Ge", "Ge", "Ge", "Ge", "Ge", "Ge", "Ge", "Ge", "Ge", "Ge", "Ge", "Ge", "Ge", "Ge", "Ge", "Ge", "Ge", "Ge", "Ge", "Ge", "Ge", "Ge", "Ge", "Ge", "Ge", "Ge", "Ge", "Ge", "Ge", "Ge", "Ge", "Ge", "Ge", "Ge", "Ge", "Ge", "Ge", "Ge", "Ge", "Ge", "Ge", "Ge", "Ge", "Ge", "Ge", "Ge", "Ge", "Ge", "Ge", "Ge", "Ge", "Ge", "Ge", "Ge", "Ge", "Ge", "Ge", "Ge", "Ge", "Ge", "Ge", "Ge", "Ge", "Ge", "Ge", "Ge", "Ge", "Ge", "Ge", "Hf", "Hf", "Ge", "Ge", "Ge", "Ge", "Hf", "Hf", "Hf", "Hf", "Hf", "Hf", "Ge", "Ge", "Hf", "Hf", "Hf", "Hf", "Ga", "Ga", "Ga", "Ga", "Ga", "Ga", "Ga", "Ga", "Hf", "Hf", "Hf", "Hf", "Hf", "Hf", "Hf", "Hf", "Hf", "Hf", "Hf", "Hf", "Hf", "Hf", "Hf", "Hf", "Ga", "Ga", "Ga", "Ga", "Ga", "Ga", "Ga", "Ga", "Hf", "Hf", "Hf", "Hf", "Hf", "Hf", "Hf", "Hf", "Hf", "Hf", "Hf", "Hf", "Hf", "Hf", "Hf", "Hf"], "cartesian_positions_angstrom": [[-6.563, -5.124, -16.163], [-0.583, -0.036, -16.091], [-4.54, -3.316, -15.998], [-5.633, 1.828, -15.776], [-3.588, 3.582, -15.736], [-7.654, 0.073, -15.685], [-1.594, 5.271, -15.696], [-2.585, -1.688, -15.664], [-3.088, 0.927, -15.083], [-8.132, 2.814, -14.948], [-7.047, -2.619, -14.939], [-4.105, 6.17, -14.659], [-0.305, 1.618, -14.324], [-6.788, 5.475, -14.171], [-6.033, 0.307, -13.435], [-1.876, 3.581, -13.444], [-5.246, 3.32, -13.417], [-4.292, -2.164, -13.314], [-2.893, 9.448, -13.353], [-1.278, 6.744, -13.231], [-3.397, 1.133, -12.481], [-8.047, 2.247, -12.313], [-7.466, -2.264, -12.302], [-6.645, -5.188, -12.229], [-3.487, 5.187, -12.108], [-3.92, 7.547, -11.757], [-6.515, 3.924, -11.03], [-1.217, 2.408, -11.058], [-7.622, 0.017, -11.015], [-5.022, -0.582, -10.994], [-5.5, -3.133, -10.892], [-0.36, 0.054, -10.908], [-3.856, 3.03, -10.639], [-4.015, 7.062, -8.973], [-4.082, 0.004, -8.706], [-1.916, 3.43, -8.679], [-6.023, 3.501, -8.617], [-8.021, 0.047, -8.583], [-10.034, 3.436, -8.542], [-5.935, -3.418, -8.524], [-3.982, 4.768, -7.896], [-2.068, 8.07, -7.805], [-7.992, -2.29, -7.801], [-2.022, 1.141, -7.776], [-3.914, -2.277, -7.764], [-8.028, 4.664, -7.772], [-6.018, 1.183, -7.757], [-8.027, -2.317, -5.325], [-2.007, 8.11, -5.325], [-6.02, 1.158, -5.325], [-8.027, 4.634, -5.325], [-2.007, 1.158, -5.325], [-4.013, 4.634, -5.325], [-4.013, -2.317, -5.325], [-6.02, -1.158, -4.506], [-8.027, 2.317, -4.506], [-4.013, 2.317, -4.506], [-6.02, 5.793, -4.506], [-8.027, -4.634, -4.506], [-2.007, 5.793, -4.506], [-2.007, -1.158, -4.506], [-6.02, -1.158, -2.048], [-8.027, 2.317, -2.048], [-4.013, 2.317, -2.048], [-6.02, 5.793, -2.048], [-8.027, -4.634, -2.048], [-2.007, 5.793, -2.048], [-2.007, -1.158, -2.048], [-4.013, 0.0, -1.229], [-6.02, 3.476, -1.229], [-2.007, 3.476, -1.229], [-4.013, 6.951, -1.229], [-6.02, -3.476, -1.229], [-8.027, 0.0, -1.229], [-2.007, 10.427, -1.229], [-4.013, 0.0, 1.229], [-6.02, 3.476, 1.229], [-2.007, 3.476, 1.229], [-4.013, 6.951, 1.229], [-6.02, -3.476, 1.229], [-8.027, 0.0, 1.229], [0.0, 0.0, 1.229], [-2.007, 1.158, 2.048], [-4.013, 4.634, 2.048], [-8.027, -2.317, 2.048], [-2.007, 8.11, 2.048], [-4.013, -2.317, 2.048], [-6.02, 1.158, 2.048], [-8.027, 4.634, 2.048], [-2.007, 1.158, 4.506], [-4.013, 4.634, 4.506], [-8.027, -2.317, 4.506], [-2.007, 8.11, 4.506], [-4.013, -2.317, 4.506], [-6.02, 1.158, 4.506], [-8.027, 4.634, 4.506], [-8.027, -4.634, 5.325], [-2.007, 5.793, 5.325], [-6.02, -1.158, 5.325], [-8.027, 2.317, 5.325], [-2.007, -1.158, 5.325], [-4.013, 2.317, 5.325], [-6.02, 5.793, 5.325], [-3.869, 2.31, 7.674], [-8.069, 2.308, 7.784], [-7.973, -4.588, 7.78], [-6.012, 5.964, 7.819], [-2.003, 5.796, 7.799], [-2.078, -1.198, 7.809], [-5.969, -1.169, 7.856], [-5.999, 3.527, 8.427], [-0.062, 0.031, 8.502], [-8.012, -0.023, 8.693], [-1.846, 3.546, 8.816], [-3.906, 6.974, 8.875], [-6.055, -3.456, 8.9], [-4.009, -0.034, 8.952], [-4.019, 2.554, 10.231], [-5.762, 5.568, 10.661], [-6.523, 2.732, 10.796], [-8.36, -1.296, 10.842], [-0.524, -0.206, 10.837], [-4.195, -2.136, 10.906], [-6.008, -0.092, 11.656], [-3.524, 7.716, 11.668], [-1.583, 2.966, 11.633], [-6.644, -3.286, 11.701], [-8.589, 1.503, 11.694], [-3.008, 0.171, 11.831], [-7.987, 4.523, 11.887], [-3.565, 4.851, 12.144], [-4.988, 2.518, 13.13], [-1.142, 5.918, 13.329], [-0.118, 0.682, 13.364], [-4.085, -2.624, 13.51], [-5.568, 5.083, 13.99], [-6.593, -1.821, 14.089], [-4.599, -0.025, 14.151], [-8.496, -3.612, 14.114], [-2.531, 1.644, 14.144], [-1.674, 8.492, 14.15], [-7.592, 3.253, 14.1], [-3.612, 6.812, 14.28], [-7.119, 0.718, 15.003], [-3.045, 4.193, 15.103], [-6.05, -4.48, 15.079], [-2.102, -0.971, 15.128], [-5.014, -1.618, 16.526], [-0.973, 1.842, 16.531], [-6.029, 3.569, 16.437], [-1.984, 7.012, 16.541], [-8.134, -2.095, 16.514], [-4.12, 1.427, 16.534], [-9.178, 3.108, 16.486], [-5.198, 6.562, 16.511], [-6.084, -4.478, 17.977], [-2.069, -0.985, 18.012], [-7.08, 0.748, 17.946], [-3.081, 4.206, 18.003], [-6.58, -1.862, 18.911], [-2.569, 1.611, 18.926], [-7.583, 3.338, 18.871], [-3.574, 6.821, 18.875], [-8.585, -3.603, 18.927], [-4.582, -0.115, 18.914], [-9.57, 1.621, 18.892], [-5.602, 5.056, 18.897], [-9.069, -0.992, 19.816], [-5.082, 2.457, 19.867], [-8.096, -6.196, 19.851], [-4.078, -2.724, 19.801], [-7.036, -3.363, 21.335], [-3.037, 0.116, 21.344], [-7.961, 1.832, 21.278], [-3.981, 5.254, 21.182], [-2.129, 3.098, 21.341], [-6.117, -0.367, 21.335], [-3.124, 8.406, 21.208], [-7.226, 4.843, 21.274], [-8.122, -6.183, 22.793], [-4.086, -2.719, 22.682], [-9.036, -1.003, 22.728], [-5.086, 2.402, 22.83]]}, "structure_relaxed_in_r2scan": {"lattice_angstrom": [[-2.007, 10.427, 0.0], [-8.027, -6.951, 0.0], [-2.955, -5.388, 39.456]], "species": ["Ga", "Ga", "Ga", "Ga", "Ga", "Ga", "Ga", "Ga", "Hf", "Hf", "Hf", "Hf", "Ge", "Ge", "Hf", "Hf", "Hf", "Hf", "Hf", "Hf", "Ge", "Ge", "Ge", "Hf", "Ge", "Ge", "Ge", "Ge", "Ge", "Ge", "Ge", "Ge", "Hf", "Ge", "Ge", "Ge", "Ge", "Ge", "Ge", "Ge", "Ge", "Ge", "Ge", "Ge", "Ge", "Ge", "Ge", "Ge", "Ge", "Ge", "Ge", "Ge", "Ge", "Ge", "Ge", "Ge", "Ge", "Ge", "Ge", "Ge", "Ge", "Ge", "Ge", "Ge", "Ge", "Ge", "Ge", "Ge", "Ge", "Ge", "Ge", "Ge", "Ge", "Ge", "Ge", "Ge", "Ge", "Ge", "Ge", "Ge", "Ge", "Ge", "Ge", "Ge", "Ge", "Ge", "Ge", "Ge", "Ge", "Ge", "Ge", "Ge", "Ge", "Ge", "Ge", "Ge", "Ge", "Ge", "Ge", "Ge", "Ge", "Ge", "Ge", "Ge", "Ge", "Ge", "Ge", "Ge", "Ge", "Ge", "Ge", "Ge", "Ge", "Ge", "Ge", "Ge", "Ge", "Hf", "Hf", "Ge", "Ge", "Ge", "Ge", "Hf", "Hf", "Hf", "Hf", "Hf", "Hf", "Ge", "Ge", "Hf", "Hf", "Hf", "Hf", "Ga", "Ga", "Ga", "Ga", "Ga", "Ga", "Ga", "Ga", "Hf", "Hf", "Hf", "Hf", "Hf", "Hf", "Hf", "Hf", "Hf", "Hf", "Hf", "Hf", "Hf", "Hf", "Hf", "Hf", "Ga", "Ga", "Ga", "Ga", "Ga", "Ga", "Ga", "Ga", "Hf", "Hf", "Hf", "Hf", "Hf", "Hf", "Hf", "Hf", "Hf", "Hf", "Hf", "Hf", "Hf", "Hf", "Hf", "Hf"], "cartesian_positions_angstrom": [[-6.584, -5.14, -16.08], [-0.627, -0.062, -16.002], [-4.594, -3.344, -15.946], [-5.667, 1.798, -15.766], [-3.625, 3.557, -15.722], [-7.688, 0.053, -15.688], [-1.635, 5.246, -15.672], [-2.617, -1.712, -15.648], [-3.142, 0.909, -15.037], [-8.156, 2.74, -14.941], [-7.112, -2.588, -14.905], [-4.106, 6.141, -14.618], [-0.347, 1.639, -14.256], [-6.761, 5.462, -14.099], [-6.094, 0.281, -13.447], [-2.001, 3.561, -13.42], [-5.279, 3.274, -13.421], [-4.255, -2.074, -13.341], [-2.957, 9.452, -13.299], [-1.257, 6.739, -13.272], [-3.461, 1.029, -12.46], [-8.042, 2.229, -12.335], [-7.584, -2.296, -12.282], [-6.646, -5.187, -12.199], [-3.557, 5.161, -12.042], [-3.883, 7.531, -11.697], [-6.528, 3.873, -11.022], [-1.203, 2.506, -11.006], [-7.643, -0.041, -10.985], [-5.092, -0.564, -10.968], [-5.491, -3.102, -10.915], [-0.435, 0.112, -10.871], [-3.894, 2.949, -10.637], [-4.002, 7.08, -8.984], [-4.108, -0.031, -8.671], [-1.876, 3.416, -8.673], [-6.032, 3.484, -8.601], [-8.03, 0.04, -8.565], [-10.027, 3.447, -8.528], [-5.935, -3.417, -8.539], [-3.951, 4.747, -7.941], [-2.061, 8.078, -7.8], [-7.971, -2.291, -7.785], [-2.028, 1.133, -7.779], [-3.91, -2.313, -7.76], [-8.025, 4.676, -7.77], [-6.02, 1.17, -7.745], [-8.027, -2.317, -5.325], [-2.007, 8.11, -5.325], [-6.02, 1.158, -5.325], [-8.027, 4.634, -5.325], [-2.007, 1.158, -5.325], [-4.013, 4.634, -5.325], [-4.013, -2.317, -5.325], [-6.02, -1.158, -4.506], [-8.027, 2.317, -4.506], [-4.013, 2.317, -4.506], [-6.02, 5.793, -4.506], [-8.027, -4.634, -4.506], [-2.007, 5.793, -4.506], [-2.007, -1.158, -4.506], [-6.02, -1.158, -2.048], [-8.027, 2.317, -2.048], [-4.013, 2.317, -2.048], [-6.02, 5.793, -2.048], [-8.027, -4.634, -2.048], [-2.007, 5.793, -2.048], [-2.007, -1.158, -2.048], [-4.013, 0.0, -1.229], [-6.02, 3.476, -1.229], [-2.007, 3.476, -1.229], [-4.013, 6.951, -1.229], [-6.02, -3.476, -1.229], [-8.027, 0.0, -1.229], [-2.007, 10.427, -1.229], [-4.013, 0.0, 1.229], [-6.02, 3.476, 1.229], [-2.007, 3.476, 1.229], [-4.013, 6.951, 1.229], [-6.02, -3.476, 1.229], [-8.027, 0.0, 1.229], [0.0, 0.0, 1.229], [-2.007, 1.158, 2.048], [-4.013, 4.634, 2.048], [-8.027, -2.317, 2.048], [-2.007, 8.11, 2.048], [-4.013, -2.317, 2.048], [-6.02, 1.158, 2.048], [-8.027, 4.634, 2.048], [-2.007, 1.158, 4.506], [-4.013, 4.634, 4.506], [-8.027, -2.317, 4.506], [-2.007, 8.11, 4.506], [-4.013, -2.317, 4.506], [-6.02, 1.158, 4.506], [-8.027, 4.634, 4.506], [-8.027, -4.634, 5.325], [-2.007, 5.793, 5.325], [-6.02, -1.158, 5.325], [-8.027, 2.317, 5.325], [-2.007, -1.158, 5.325], [-4.013, 2.317, 5.325], [-6.02, 5.793, 5.325], [-3.894, 2.31, 7.681], [-8.06, 2.3, 7.793], [-7.983, -4.589, 7.776], [-6.004, 5.98, 7.812], [-2.033, 5.756, 7.779], [-2.049, -1.199, 7.786], [-5.934, -1.186, 7.849], [-6.002, 3.534, 8.44], [-0.047, 0.035, 8.487], [-8.009, -0.076, 8.592], [-1.869, 3.522, 8.858], [-3.872, 7.006, 8.891], [-6.086, -3.454, 8.918], [-3.947, -0.112, 9.025], [-4.068, 2.425, 10.229], [-5.828, 5.662, 10.595], [-6.538, 2.848, 10.827], [-8.35, -1.169, 10.832], [-0.503, -0.172, 10.838], [-4.189, -2.089, 10.912], [-6.022, -0.1, 11.851], [-3.457, 7.768, 11.69], [-1.713, 3.109, 11.705], [-6.66, -3.263, 11.731], [-8.546, 1.579, 11.813], [-2.992, 0.191, 11.856], [-7.96, 4.601, 11.982], [-3.683, 4.934, 12.245], [-4.969, 2.521, 13.176], [-1.095, 5.939, 13.349], [-0.12, 0.701, 13.386], [-4.06, -2.623, 13.484], [-5.578, 5.086, 14.126], [-6.571, -1.817, 14.124], [-4.566, -0.023, 14.218], [-8.499, -3.59, 14.144], [-2.529, 1.674, 14.16], [-1.672, 8.514, 14.209], [-7.586, 3.277, 14.151], [-3.596, 6.836, 14.307], [-7.107, 0.74, 15.038], [-3.031, 4.218, 15.124], [-6.048, -4.461, 15.089], [-2.096, -0.962, 15.141], [-5.005, -1.612, 16.567], [-0.977, 1.859, 16.552], [-6.039, 3.557, 16.494], [-1.99, 7.015, 16.582], [-8.104, -2.078, 16.538], [-4.104, 1.443, 16.559], [-9.172, 3.136, 16.52], [-5.178, 6.587, 16.546], [-6.081, -4.46, 17.984], [-2.061, -0.982, 18.017], [-7.074, 0.752, 17.958], [-3.078, 4.226, 18.0], [-6.579, -1.847, 18.926], [-2.565, 1.624, 18.935], [-7.588, 3.356, 18.889], [-3.577, 6.828, 18.894], [-8.586, -3.59, 18.927], [-4.572, -0.107, 18.921], [-9.57, 1.634, 18.898], [-5.598, 5.07, 18.89], [-9.077, -0.981, 19.824], [-5.086, 2.474, 19.865], [-8.091, -6.188, 19.868], [-4.075, -2.727, 19.814], [-7.038, -3.355, 21.313], [-3.048, 0.127, 21.336], [-7.979, 1.851, 21.267], [-3.994, 5.267, 21.196], [-2.128, 3.124, 21.306], [-6.128, -0.341, 21.322], [-3.137, 8.409, 21.192], [-7.186, 4.871, 21.258], [-8.129, -6.185, 22.803], [-4.095, -2.718, 22.682], [-9.03, -0.992, 22.723], [-5.082, 2.415, 22.806]]}}, {"contact_face": "(101)", "contact_strains_percent": [4.1, -5.6], "area_angstrom2": 55.8, "formula": "Ga12Ge60Hf30", "electron_barrier_eV": 0.3, "hole_barrier_eV": 0.36, "interface_energy_J_per_m2": -0.06, "rough_electron_barriers_at_the_semiconductors_upper_and_lower_faces_from_the_field_in_its_middle_eV": [0.58, 0.02], "depth_of_the_deepest_atom_whose_bonding_differs_from_the_bulks_angstrom": 4.2, "k_mesh": [4, 4, 1], "largest_force_eV_per_angstrom": 0.103, "relaxation_settled": true, "thickest_mixed_layer_angstrom": 2.5, "contact_atoms": 42, "contact_atoms_over_3.6_angstrom_from_the_semiconductors": 20, "structure_from_the_learned_potential": {"lattice_angstrom": [[0.0, 6.951, 0.0], [-8.027, 0.0, 0.0], [-0.212, 1.72, 38.127]], "species": ["Hf", "Hf", "Ga", "Ga", "Hf", "Hf", "Ge", "Ge", "Ge", "Ge", "Hf", "Hf", "Hf", "Hf", "Ge", "Ge", "Ge", "Ge", "Ge", "Ge", "Ge", "Ge", "Ge", "Ge", "Ge", "Ge", "Ge", "Ge", "Ge", "Ge", "Ge", "Ge", "Ge", "Ge", "Ge", "Ge", "Ge", "Ge", "Ge", "Ge", "Ge", "Ge", "Ge", "Ge", "Ge", "Ge", "Ge", "Ge", "Ge", "Ge", "Ge", "Ge", "Ge", "Ge", "Ge", "Ge", "Ge", "Ge", "Ge", "Ge", "Ge", "Ge", "Hf", "Ge", "Ge", "Ge", "Hf", "Ge", "Ge", "Ge", "Ge", "Ge", "Hf", "Hf", "Ga", "Ga", "Hf", "Hf", "Hf", "Hf", "Ga", "Ga", "Hf", "Hf", "Hf", "Hf", "Ga", "Ga", "Hf", "Hf", "Hf", "Hf", "Ga", "Ga", "Hf", "Hf", "Hf", "Hf", "Ga", "Ga", "Hf", "Hf"], "cartesian_positions_angstrom": [[-7.858, 1.221, -14.052], [-3.818, 4.789, -13.901], [-6.172, 3.552, -13.768], [-2.256, 0.117, -13.454], [-0.726, 4.645, -13.307], [-4.875, 1.248, -13.194], [-2.574, 2.62, -12.668], [-6.303, 5.936, -12.491], [-7.432, 2.67, -11.728], [-2.51, 5.481, -11.302], [-4.779, 3.778, -11.087], [-1.602, 1.117, -10.639], [-6.148, 0.759, -10.394], [-7.916, 4.971, -10.339], [-2.122, 3.493, -9.097], [-3.91, 6.87, -9.037], [-5.961, 3.534, -8.654], [-8.037, 0.102, -8.522], [-3.919, 4.684, -7.836], [-2.115, 1.264, -7.816], [-0.096, 4.584, -7.74], [-5.901, 1.213, -7.724], [-6.02, 1.158, -5.325], [0.0, 4.634, -5.325], [-2.007, 1.158, -5.325], [-4.013, 4.634, -5.325], [-4.013, 2.317, -4.506], [-6.02, 5.793, -4.506], [0.0, 2.317, -4.506], [-2.007, 5.793, -4.506], [-4.013, 2.317, -2.048], [-6.02, 5.793, -2.048], [0.0, 2.317, -2.048], [-2.007, 5.793, -2.048], [-2.007, 3.476, -1.229], [-4.013, 6.951, -1.229], [-6.02, 3.476, -1.229], [0.0, 6.951, -1.229], [-2.007, 3.476, 1.229], [-4.013, 6.951, 1.229], [-6.02, 3.476, 1.229], [0.0, 6.951, 1.229], [0.0, 4.634, 2.048], [-2.007, 1.158, 2.048], [-4.013, 4.634, 2.048], [-6.02, 1.158, 2.048], [0.0, 4.634, 4.506], [-2.007, 1.158, 4.506], [-4.013, 4.634, 4.506], [-6.02, 1.158, 4.506], [-6.02, 5.793, 5.325], [0.0, 2.317, 5.325], [-2.007, 5.793, 5.325], [-4.013, 2.317, 5.325], [-2.039, 5.715, 7.777], [-5.949, 5.69, 7.8], [-0.044, 2.293, 7.796], [-4.049, 2.188, 7.801], [-7.971, 6.912, 8.543], [-6.029, 3.364, 8.671], [-2.101, 3.407, 8.68], [-3.995, 6.862, 8.802], [-1.729, 0.297, 10.725], [-7.039, 0.493, 10.918], [-2.504, 4.562, 10.902], [-5.91, 3.784, 11.136], [-4.702, 6.2, 11.52], [0.016, 5.162, 11.762], [-3.933, 1.659, 12.067], [-1.522, 2.618, 12.198], [-2.537, 6.303, 13.275], [-6.494, 2.642, 13.269], [-3.941, 3.908, 13.55], [-0.03, 0.492, 13.587], [-6.347, 5.289, 14.003], [-2.466, 1.78, 14.418], [-0.822, 4.107, 14.478], [-4.9, 0.618, 14.535], [-6.277, 2.942, 15.944], [-2.24, 6.362, 15.982], [-4.745, 5.229, 16.154], [-0.736, 1.764, 16.211], [-7.267, 6.34, 16.543], [-3.266, 2.935, 16.728], [-0.7, 4.164, 17.855], [-4.734, 0.67, 17.846], [-7.237, 1.764, 18.296], [-3.226, 5.277, 18.341], [-1.724, 0.711, 18.735], [-5.718, 4.152, 18.698], [-7.171, 6.344, 19.923], [-3.182, 2.888, 19.99], [-5.672, 1.763, 20.336], [-1.654, 5.285, 20.346], [-0.167, 2.884, 20.776], [-4.169, 6.385, 20.839], [-5.653, 4.11, 21.966], [-1.629, 0.721, 22.105], [-4.128, 1.811, 22.537], [-0.107, 5.27, 22.418], [-6.654, 0.693, 22.737], [-2.631, 4.185, 22.721]]}, "structure_relaxed_in_r2scan": {"lattice_angstrom": [[0.0, 6.951, 0.0], [-8.027, 0.0, 0.0], [-0.179, 1.662, 38.186]], "species": ["Hf", "Hf", "Ga", "Ga", "Hf", "Hf", "Ge", "Ge", "Ge", "Ge", "Hf", "Hf", "Hf", "Hf", "Ge", "Ge", "Ge", "Ge", "Ge", "Ge", "Ge", "Ge", "Ge", "Ge", "Ge", "Ge", "Ge", "Ge", "Ge", "Ge", "Ge", "Ge", "Ge", "Ge", "Ge", "Ge", "Ge", "Ge", "Ge", "Ge", "Ge", "Ge", "Ge", "Ge", "Ge", "Ge", "Ge", "Ge", "Ge", "Ge", "Ge", "Ge", "Ge", "Ge", "Ge", "Ge", "Ge", "Ge", "Ge", "Ge", "Ge", "Ge", "Hf", "Ge", "Ge", "Ge", "Hf", "Ge", "Ge", "Ge", "Ge", "Ge", "Hf", "Hf", "Ga", "Ga", "Hf", "Hf", "Hf", "Hf", "Ga", "Ga", "Hf", "Hf", "Hf", "Hf", "Ga", "Ga", "Hf", "Hf", "Hf", "Hf", "Ga", "Ga", "Hf", "Hf", "Hf", "Hf", "Ga", "Ga", "Hf", "Hf"], "cartesian_positions_angstrom": [[-7.873, 1.228, -14.071], [-3.812, 4.764, -13.957], [-6.177, 3.535, -13.745], [-2.255, 0.083, -13.522], [-0.694, 4.664, -13.35], [-4.816, 1.256, -13.238], [-2.47, 2.584, -12.789], [-6.293, 5.968, -12.55], [-7.48, 2.614, -11.739], [-2.467, 5.512, -11.381], [-4.667, 3.684, -11.087], [-1.868, 1.172, -10.592], [-6.06, 0.772, -10.438], [-7.869, 4.904, -10.382], [-2.192, 3.528, -9.138], [-3.956, 6.928, -8.871], [-5.955, 3.519, -8.7], [-8.029, 0.097, -8.64], [-3.95, 4.671, -7.813], [-2.075, 1.268, -7.787], [-0.094, 4.603, -7.769], [-5.958, 1.237, -7.722], [-6.02, 1.158, -5.325], [0.0, 4.634, -5.325], [-2.007, 1.158, -5.325], [-4.013, 4.634, -5.325], [-4.013, 2.317, -4.506], [-6.02, 5.793, -4.506], [0.0, 2.317, -4.506], [-2.007, 5.793, -4.506], [-4.013, 2.317, -2.048], [-6.02, 5.793, -2.048], [0.0, 2.317, -2.048], [-2.007, 5.793, -2.048], [-2.007, 3.476, -1.229], [-4.013, 6.951, -1.229], [-6.02, 3.476, -1.229], [0.0, 6.951, -1.229], [-2.007, 3.476, 1.229], [-4.013, 6.951, 1.229], [-6.02, 3.476, 1.229], [0.0, 6.951, 1.229], [0.0, 4.634, 2.048], [-2.007, 1.158, 2.048], [-4.013, 4.634, 2.048], [-6.02, 1.158, 2.048], [0.0, 4.634, 4.506], [-2.007, 1.158, 4.506], [-4.013, 4.634, 4.506], [-6.02, 1.158, 4.506], [-6.02, 5.793, 5.325], [0.0, 2.317, 5.325], [-2.007, 5.793, 5.325], [-4.013, 2.317, 5.325], [-2.019, 5.754, 7.76], [-5.948, 5.7, 7.792], [-0.044, 2.295, 7.816], [-4.051, 2.215, 7.804], [-7.947, 6.895, 8.584], [-6.034, 3.372, 8.692], [-2.1, 3.448, 8.638], [-3.983, 6.875, 8.776], [-1.714, 0.336, 10.775], [-7.009, 0.5, 10.956], [-2.522, 4.524, 10.893], [-6.006, 3.906, 11.138], [-4.613, 6.225, 11.468], [-0.075, 5.16, 11.796], [-3.948, 1.675, 12.077], [-1.514, 2.654, 12.274], [-2.558, 6.31, 13.305], [-6.487, 2.66, 13.246], [-3.977, 3.959, 13.572], [-0.046, 0.506, 13.59], [-6.398, 5.29, 14.029], [-2.533, 1.805, 14.452], [-0.852, 4.126, 14.54], [-4.941, 0.588, 14.527], [-6.325, 2.915, 15.926], [-2.282, 6.348, 16.01], [-4.794, 5.222, 16.148], [-0.767, 1.768, 16.195], [-7.322, 6.367, 16.545], [-3.311, 2.942, 16.759], [-0.702, 4.16, 17.855], [-4.738, 0.646, 17.849], [-7.237, 1.75, 18.314], [-3.238, 5.262, 18.38], [-1.726, 0.677, 18.723], [-5.713, 4.115, 18.7], [-7.141, 6.338, 19.945], [-3.144, 2.873, 20.012], [-5.648, 1.748, 20.35], [-1.622, 5.272, 20.344], [-0.145, 2.855, 20.783], [-4.146, 6.363, 20.852], [-5.586, 4.078, 21.996], [-1.553, 0.654, 22.104], [-4.071, 1.777, 22.538], [-0.039, 5.234, 22.424], [-6.569, 0.639, 22.762], [-2.552, 4.159, 22.721]]}}, {"contact_face": "(112)", "contact_strains_percent": [-1.8, -2.6], "area_angstrom2": 97.6, "formula": "Ga20Ge102Hf47", "electron_barrier_eV": 0.5, "hole_barrier_eV": 0.16, "interface_energy_J_per_m2": 0.21, "rough_electron_barriers_at_the_semiconductors_upper_and_lower_faces_from_the_field_in_its_middle_eV": [0.55, 0.44], "depth_of_the_deepest_atom_whose_bonding_differs_from_the_bulks_angstrom": 4.2, "k_mesh": [4, 4, 1], "largest_force_eV_per_angstrom": 0.096, "relaxation_settled": true, "thickest_mixed_layer_angstrom": 2.0, "contact_atoms": 67, "contact_atoms_over_3.6_angstrom_from_the_semiconductors": 36, "structure_from_the_learned_potential": {"lattice_angstrom": [[-2.007, 10.427, 0.0], [-8.027, -6.951, 0.0], [1.961, 7.046, 36.524]], "species": ["Hf", "Hf", "Hf", "Hf", "Ga", "Hf", "Hf", "Ga", "Hf", "Ga", "Ga", "Hf", "Hf", "Hf", "Hf", "Ge", "Hf", "Ge", "Hf", "Ge", "Ge", "Ge", "Ge", "Ge", "Hf", "Ge", "Ge", "Ge", "Ge", "Ge", "Ge", "Ge", "Ge", "Ge", "Ge", "Ge", "Ge", "Ge", "Ge", "Ge", "Ge", "Ge", "Ge", "Ge", "Ge", "Ge", "Ge", "Ge", "Ge", "Ge", "Ge", "Ge", "Ge", "Ge", "Ge", "Ge", "Ge", "Ge", "Ge", "Ge", "Ge", "Ge", "Ge", "Ge", "Ge", "Ge", "Ge", "Ge", "Ge", "Ge", "Ge", "Ge", "Ge", "Ge", "Ge", "Ge", "Ge", "Ge", "Ge", "Ge", "Ge", "Ge", "Ge", "Ge", "Ge", "Ge", "Ge", "Ge", "Ge", "Ge", "Ge", "Ge", "Ge", "Ge", "Ge", "Ge", "Ge", "Ge", "Ge", "Ge", "Ge", "Ge", "Ge", "Ge", "Ge", "Ge", "Ge", "Ge", "Ge", "Hf", "Ge", "Ge", "Ge", "Ge", "Ge", "Ge", "Ge", "Ge", "Hf", "Ge", "Ge", "Hf", "Ge", "Hf", "Hf", "Hf", "Hf", "Hf", "Ga", "Hf", "Ga", "Ga", "Ga", "Hf", "Hf", "Hf", "Hf", "Hf", "Hf", "Hf", "Hf", "Ga", "Ga", "Ga", "Ga", "Hf", "Hf", "Hf", "Hf", "Hf", "Hf", "Hf", "Hf", "Ga", "Ga", "Ga", "Ga", "Hf", "Hf", "Hf", "Hf", "Hf", "Hf", "Hf", "Hf", "Ga", "Ga", "Ga", "Ga"], "cartesian_positions_angstrom": [[-7.35, 3.688, -14.848], [-2.32, 1.984, -14.846], [-4.408, 7.518, -14.169], [-7.421, -1.176, -14.098], [-2.967, -0.209, -13.411], [-4.233, 4.166, -13.414], [-7.238, -4.478, -13.334], [-6.473, 5.818, -13.347], [-2.19, 10.08, -13.358], [-8.026, 1.534, -13.221], [-1.451, 4.093, -13.235], [-5.223, 1.34, -13.2], [-5.013, -1.965, -12.528], [-2.027, 6.784, -12.576], [-7.064, 3.646, -11.661], [-3.957, 8.7, -11.627], [-2.111, 1.911, -11.612], [-7.065, -0.083, -11.498], [-4.923, 6.216, -11.104], [-2.672, 4.692, -11.011], [-4.587, 2.901, -10.958], [-7.632, -5.954, -10.937], [-3.934, -0.051, -10.919], [-5.641, -4.11, -10.906], [-7.99, -2.576, -10.824], [-7.96, 0.022, -8.91], [-6.006, 3.484, -8.809], [-1.997, 3.449, -8.724], [-4.003, 6.978, -8.693], [-7.964, -6.86, -8.632], [-6.024, -3.465, -8.508], [-4.01, -0.004, -8.492], [-1.971, 8.113, -7.91], [-8.058, -2.251, -7.817], [-4.01, 4.655, -7.81], [-6.036, 1.192, -7.821], [-1.979, 1.162, -7.767], [-3.973, -2.322, -7.748], [-7.971, 4.635, -7.732], [-8.027, -2.317, -5.325], [-2.007, 8.11, -5.325], [-6.02, 1.158, -5.325], [-8.027, 4.634, -5.325], [-2.007, 1.158, -5.325], [-4.013, 4.634, -5.325], [-4.013, -2.317, -5.325], [-6.02, -1.158, -4.506], [-8.027, 2.317, -4.506], [-4.013, 2.317, -4.506], [-6.02, 5.793, -4.506], [-8.027, -4.634, -4.506], [-2.007, 5.793, -4.506], [-2.007, -1.158, -4.506], [-6.02, -1.158, -2.048], [-8.027, 2.317, -2.048], [-4.013, 2.317, -2.048], [-6.02, 5.793, -2.048], [-8.027, -4.634, -2.048], [-2.007, 5.793, -2.048], [-2.007, -1.158, -2.048], [-4.013, 0.0, -1.229], [-6.02, 3.476, -1.229], [-2.007, 3.476, -1.229], [-4.013, 6.951, -1.229], [-6.02, -3.476, -1.229], [-8.027, 0.0, -1.229], [-2.007, 10.427, -1.229], [-4.013, 0.0, 1.229], [-6.02, 3.476, 1.229], [-2.007, 3.476, 1.229], [-4.013, 6.951, 1.229], [-6.02, -3.476, 1.229], [-8.027, 0.0, 1.229], [0.0, 0.0, 1.229], [-2.007, 1.158, 2.048], [-4.013, 4.634, 2.048], [-8.027, -2.317, 2.048], [-2.007, 8.11, 2.048], [-4.013, -2.317, 2.048], [-6.02, 1.158, 2.048], [-8.027, 4.634, 2.048], [-2.007, 1.158, 4.506], [-4.013, 4.634, 4.506], [-8.027, -2.317, 4.506], [-2.007, 8.11, 4.506], [-4.013, -2.317, 4.506], [-6.02, 1.158, 4.506], [-8.027, 4.634, 4.506], [-8.027, -4.634, 5.325], [-2.007, 5.793, 5.325], [-6.02, -1.158, 5.325], [-8.027, 2.317, 5.325], [-2.007, -1.158, 5.325], [-4.013, 2.317, 5.325], [-6.02, 5.793, 5.325], [-5.963, -1.145, 7.691], [-6.127, 5.813, 7.751], [-1.952, 5.697, 7.794], [-2.002, -1.097, 7.788], [-4.044, 2.359, 7.813], [-7.983, -4.654, 7.843], [-8.051, 2.345, 7.865], [-4.014, 6.922, 8.331], [-8.027, -0.009, 8.65], [-1.986, 3.378, 8.673], [-6.062, 3.542, 8.726], [-3.92, 0.116, 8.786], [-6.03, -3.445, 8.838], [-2.054, 10.395, 8.85], [-5.809, -1.098, 10.336], [-4.466, 6.408, 10.622], [-1.749, 2.626, 11.088], [-6.669, 3.919, 11.222], [-8.226, -0.176, 11.237], [-1.084, -0.281, 11.327], [-3.422, -1.956, 11.431], [-6.123, 1.33, 11.553], [-6.849, -5.05, 11.983], [-3.558, 0.648, 12.086], [-3.776, 3.733, 12.131], [-2.595, 6.104, 12.137], [-8.718, 2.282, 12.29], [-5.835, -2.777, 12.328], [-8.612, -2.665, 12.954], [-5.661, 5.876, 13.004], [-3.474, 8.449, 13.651], [-6.461, -0.269, 13.8], [-5.528, 2.604, 13.934], [-4.126, -1.824, 13.944], [-0.496, 0.851, 13.962], [-9.137, -0.024, 13.966], [-7.705, 4.242, 14.003], [-2.624, 2.516, 13.991], [-3.267, 5.138, 14.713], [-6.318, -3.582, 14.802], [-3.344, 0.304, 15.442], [-8.358, 2.047, 15.504], [-5.194, 7.326, 16.239], [-8.22, -1.366, 16.216], [-1.124, 2.9, 16.261], [-6.133, 4.639, 16.244], [-3.92, 2.913, 16.228], [-6.942, -5.795, 16.268], [-5.419, -1.398, 16.23], [-2.428, 7.312, 16.178], [-1.014, -0.518, 16.973], [-6.004, 1.219, 16.952], [-6.022, -3.637, 17.866], [-3.027, 5.061, 17.823], [-7.904, 3.387, 18.569], [-2.898, 1.644, 18.542], [-3.819, -1.049, 18.563], [-8.85, 0.704, 18.526], [-6.617, -0.995, 18.564], [-3.611, 7.688, 18.567], [-8.122, -5.348, 18.575], [-5.111, 3.346, 18.563], [-5.692, 5.984, 19.29], [-8.725, -2.699, 19.251], [-0.709, -0.628, 20.174], [-5.711, 1.131, 20.179], [-2.606, 6.414, 20.883], [-5.588, -2.286, 20.912], [-6.515, -4.967, 20.912], [-3.528, 3.729, 20.892], [-1.323, 2.003, 20.844], [-6.319, 3.749, 20.885], [-2.799, -2.308, 20.949], [-7.818, -0.553, 20.85]]}, "structure_relaxed_in_r2scan": {"lattice_angstrom": [[-2.007, 10.427, 0.0], [-8.027, -6.951, 0.0], [1.951, 7.074, 36.502]], "species": ["Hf", "Hf", "Hf", "Hf", "Ga", "Hf", "Hf", "Ga", "Hf", "Ga", "Ga", "Hf", "Hf", "Hf", "Hf", "Ge", "Hf", "Ge", "Hf", "Ge", "Ge", "Ge", "Ge", "Ge", "Hf", "Ge", "Ge", "Ge", "Ge", "Ge", "Ge", "Ge", "Ge", "Ge", "Ge", "Ge", "Ge", "Ge", "Ge", "Ge", "Ge", "Ge", "Ge", "Ge", "Ge", "Ge", "Ge", "Ge", "Ge", "Ge", "Ge", "Ge", "Ge", "Ge", "Ge", "Ge", "Ge", "Ge", "Ge", "Ge", "Ge", "Ge", "Ge", "Ge", "Ge", "Ge", "Ge", "Ge", "Ge", "Ge", "Ge", "Ge", "Ge", "Ge", "Ge", "Ge", "Ge", "Ge", "Ge", "Ge", "Ge", "Ge", "Ge", "Ge", "Ge", "Ge", "Ge", "Ge", "Ge", "Ge", "Ge", "Ge", "Ge", "Ge", "Ge", "Ge", "Ge", "Ge", "Ge", "Ge", "Ge", "Ge", "Ge", "Ge", "Ge", "Ge", "Ge", "Ge", "Ge", "Hf", "Ge", "Ge", "Ge", "Ge", "Ge", "Ge", "Ge", "Ge", "Hf", "Ge", "Ge", "Hf", "Ge", "Hf", "Hf", "Hf", "Hf", "Hf", "Ga", "Hf", "Ga", "Ga", "Ga", "Hf", "Hf", "Hf", "Hf", "Hf", "Hf", "Hf", "Hf", "Ga", "Ga", "Ga", "Ga", "Hf", "Hf", "Hf", "Hf", "Hf", "Hf", "Hf", "Hf", "Ga", "Ga", "Ga", "Ga", "Hf", "Hf", "Hf", "Hf", "Hf", "Hf", "Hf", "Hf", "Ga", "Ga", "Ga", "Ga"], "cartesian_positions_angstrom": [[-7.343, 3.678, -14.793], [-2.317, 1.978, -14.848], [-4.452, 7.521, -14.157], [-7.477, -1.172, -14.078], [-2.985, -0.203, -13.424], [-4.278, 4.178, -13.356], [-7.263, -4.488, -13.313], [-6.501, 5.827, -13.35], [-2.212, 10.101, -13.372], [-8.07, 1.55, -13.18], [-1.478, 4.071, -13.216], [-5.252, 1.337, -13.205], [-5.04, -1.964, -12.582], [-2.072, 6.786, -12.622], [-7.089, 3.646, -11.679], [-3.967, 8.733, -11.634], [-2.144, 1.908, -11.583], [-7.119, -0.116, -11.515], [-4.938, 6.236, -11.086], [-2.681, 4.729, -10.983], [-4.608, 2.898, -10.961], [-7.641, -5.909, -10.927], [-3.953, -0.096, -10.901], [-5.65, -4.083, -10.901], [-8.018, -2.625, -10.773], [-7.936, 0.031, -8.909], [-5.975, 3.508, -8.793], [-2.016, 3.432, -8.733], [-3.995, 6.981, -8.689], [-7.973, -6.865, -8.643], [-5.993, -3.494, -8.498], [-4.007, -0.006, -8.484], [-1.962, 8.104, -7.916], [-8.039, -2.267, -7.847], [-3.988, 4.672, -7.781], [-6.02, 1.202, -7.817], [-1.972, 1.147, -7.768], [-3.959, -2.328, -7.741], [-7.98, 4.623, -7.731], [-8.027, -2.317, -5.325], [-2.007, 8.11, -5.325], [-6.02, 1.158, -5.325], [-8.027, 4.634, -5.325], [-2.007, 1.158, -5.325], [-4.013, 4.634, -5.325], [-4.013, -2.317, -5.325], [-6.02, -1.158, -4.506], [-8.027, 2.317, -4.506], [-4.013, 2.317, -4.506], [-6.02, 5.793, -4.506], [-8.027, -4.634, -4.506], [-2.007, 5.793, -4.506], [-2.007, -1.158, -4.506], [-6.02, -1.158, -2.048], [-8.027, 2.317, -2.048], [-4.013, 2.317, -2.048], [-6.02, 5.793, -2.048], [-8.027, -4.634, -2.048], [-2.007, 5.793, -2.048], [-2.007, -1.158, -2.048], [-4.013, 0.0, -1.229], [-6.02, 3.476, -1.229], [-2.007, 3.476, -1.229], [-4.013, 6.951, -1.229], [-6.02, -3.476, -1.229], [-8.027, 0.0, -1.229], [-2.007, 10.427, -1.229], [-4.013, 0.0, 1.229], [-6.02, 3.476, 1.229], [-2.007, 3.476, 1.229], [-4.013, 6.951, 1.229], [-6.02, -3.476, 1.229], [-8.027, 0.0, 1.229], [0.0, 0.0, 1.229], [-2.007, 1.158, 2.048], [-4.013, 4.634, 2.048], [-8.027, -2.317, 2.048], [-2.007, 8.11, 2.048], [-4.013, -2.317, 2.048], [-6.02, 1.158, 2.048], [-8.027, 4.634, 2.048], [-2.007, 1.158, 4.506], [-4.013, 4.634, 4.506], [-8.027, -2.317, 4.506], [-2.007, 8.11, 4.506], [-4.013, -2.317, 4.506], [-6.02, 1.158, 4.506], [-8.027, 4.634, 4.506], [-8.027, -4.634, 5.325], [-2.007, 5.793, 5.325], [-6.02, -1.158, 5.325], [-8.027, 2.317, 5.325], [-2.007, -1.158, 5.325], [-4.013, 2.317, 5.325], [-6.02, 5.793, 5.325], [-5.948, -1.158, 7.692], [-6.12, 5.826, 7.746], [-1.945, 5.71, 7.813], [-2.004, -1.086, 7.787], [-4.041, 2.358, 7.81], [-7.949, -4.662, 7.838], [-8.041, 2.339, 7.865], [-4.005, 6.939, 8.33], [-8.001, 0.003, 8.639], [-1.962, 3.361, 8.645], [-6.057, 3.542, 8.704], [-3.916, 0.12, 8.781], [-6.011, -3.447, 8.835], [-2.033, 10.375, 8.835], [-5.783, -1.102, 10.338], [-4.495, 6.35, 10.591], [-1.822, 2.678, 11.077], [-6.611, 3.925, 11.193], [-8.235, -0.2, 11.208], [-1.11, -0.385, 11.335], [-3.379, -1.978, 11.413], [-6.125, 1.308, 11.551], [-6.805, -5.045, 11.992], [-3.551, 0.642, 12.056], [-3.798, 3.757, 12.165], [-2.617, 6.142, 12.123], [-8.71, 2.286, 12.24], [-5.861, -2.736, 12.333], [-8.618, -2.686, 12.995], [-5.65, 5.916, 13.043], [-3.46, 8.454, 13.732], [-6.445, -0.245, 13.853], [-5.533, 2.596, 13.941], [-4.117, -1.805, 13.929], [-0.494, 0.868, 13.911], [-9.138, -0.031, 13.951], [-7.702, 4.244, 13.994], [-2.66, 2.508, 13.999], [-3.245, 5.151, 14.718], [-6.3, -3.591, 14.805], [-3.327, 0.302, 15.429], [-8.338, 2.044, 15.43], [-5.176, 7.31, 16.241], [-8.193, -1.384, 16.203], [-1.108, 2.888, 16.249], [-6.116, 4.637, 16.218], [-3.913, 2.921, 16.224], [-6.942, -5.803, 16.252], [-5.408, -1.398, 16.238], [-2.404, 7.313, 16.185], [-1.007, -0.512, 16.965], [-5.995, 1.222, 16.919], [-6.031, -3.63, 17.837], [-3.022, 5.064, 17.799], [-7.92, 3.393, 18.576], [-2.898, 1.638, 18.534], [-3.814, -1.046, 18.537], [-8.856, 0.719, 18.531], [-6.614, -0.974, 18.555], [-3.618, 7.688, 18.556], [-8.135, -5.332, 18.568], [-5.122, 3.348, 18.554], [-5.708, 5.993, 19.283], [-8.725, -2.689, 19.259], [-0.714, -0.625, 20.126], [-5.718, 1.136, 20.178], [-2.624, 6.423, 20.863], [-5.633, -2.277, 20.928], [-6.517, -4.966, 20.875], [-3.542, 3.745, 20.87], [-1.325, 2.006, 20.832], [-6.31, 3.762, 20.859], [-2.819, -2.293, 20.919], [-7.832, -0.534, 20.827]]}}, {"contact_face": "(112)", "contact_strains_percent": [-1.8, -2.6], "area_angstrom2": 97.6, "formula": "Ga18Ge112Hf46", "electron_barrier_eV": 0.55, "hole_barrier_eV": 0.1, "interface_energy_J_per_m2": 0.29, "depth_of_the_deepest_atom_whose_bonding_differs_from_the_bulks_angstrom": 4.1, "k_mesh": [4, 4, 1], "largest_force_eV_per_angstrom": 0.067, "relaxation_settled": true, "thickest_mixed_layer_angstrom": 3.7, "contact_atoms": 64, "contact_atoms_over_3.6_angstrom_from_the_semiconductors": 30, "structure_from_the_learned_potential": {"lattice_angstrom": [[-2.007, 10.427, 0.0], [-8.027, -6.951, 0.0], [-0.951, 4.552, 38.155]], "species": ["Hf", "Hf", "Hf", "Hf", "Hf", "Hf", "Ga", "Ga", "Hf", "Ga", "Ge", "Hf", "Hf", "Hf", "Hf", "Ge", "Hf", "Ge", "Ge", "Ge", "Ge", "Ge", "Ge", "Ge", "Ge", "Ge", "Hf", "Ge", "Ge", "Ge", "Ge", "Ge", "Ge", "Ge", "Ge", "Ge", "Ge", "Ge", "Ge", "Ge", "Ge", "Ge", "Ge", "Ge", "Ge", "Ge", "Ge", "Ge", "Ge", "Ge", "Ge", "Ge", "Ge", "Ge", "Ge", "Ge", "Ge", "Ge", "Ge", "Ge", "Ge", "Ge", "Ge", "Ge", "Ge", "Ge", "Ge", "Ge", "Ge", "Ge", "Ge", "Ge", "Ge", "Ge", "Ge", "Ge", "Ge", "Ge", "Ge", "Ge", "Ge", "Ge", "Ge", "Ge", "Ge", "Ge", "Ge", "Ge", "Ge", "Ge", "Ge", "Ge", "Ge", "Ge", "Ge", "Ge", "Ge", "Ge", "Ge", "Ge", "Ge", "Ge", "Ge", "Ge", "Ge", "Ge", "Ge", "Ge", "Ge", "Ge", "Ge", "Ge", "Ge", "Ge", "Ge", "Hf", "Ge", "Ge", "Ge", "Ge", "Ge", "Ge", "Ge", "Ge", "Ge", "Ge", "Ge", "Ge", "Hf", "Hf", "Hf", "Hf", "Ga", "Hf", "Ge", "Hf", "Hf", "Ga", "Ga", "Hf", "Hf", "Hf", "Hf", "Hf", "Hf", "Hf", "Hf", "Hf", "Ga", "Ga", "Ga", "Ga", "Hf", "Hf", "Hf", "Hf", "Hf", "Hf", "Hf", "Hf", "Ga", "Ga", "Ga", "Ga", "Hf", "Hf", "Hf", "Hf", "Hf", "Hf", "Hf", "Hf", "Ga", "Ga", "Ga", "Ga"], "cartesian_positions_angstrom": [[-5.13, 3.957, -16.038], [-4.094, -1.25, -15.995], [-8.311, -3.623, -15.337], [-9.294, 1.542, -15.252], [-3.162, 1.476, -14.542], [-5.029, -4.311, -14.492], [-2.873, 4.301, -14.46], [-6.343, -1.788, -14.48], [-6.096, 0.937, -14.512], [-1.827, -0.883, -14.379], [-7.381, 3.406, -14.406], [-4.055, 6.736, -14.386], [-7.808, -6.101, -13.679], [-8.861, -0.922, -13.474], [-5.16, 3.767, -12.86], [-1.422, 3.016, -12.848], [-4.058, -1.468, -12.82], [-2.08, 8.481, -12.605], [-7.002, -3.425, -12.645], [-4.7, 1.221, -12.14], [-5.645, 6.325, -12.1], [-3.074, 5.429, -11.966], [-6.466, -0.872, -11.964], [-6.804, 2.6, -11.022], [-4.042, 7.992, -11.06], [-0.178, 0.25, -11.035], [-7.79, 5.183, -11.025], [-8.187, 0.528, -10.962], [-2.959, 3.066, -10.977], [-2.81, 0.127, -10.851], [-5.988, -3.505, -8.872], [-6.09, 3.412, -8.672], [-4.016, 7.038, -8.679], [-2.07, 3.443, -8.645], [-9.994, 3.492, -8.572], [-8.058, -0.046, -8.575], [-3.927, -0.017, -8.593], [-8.0, -2.406, -7.871], [-4.062, 4.652, -7.858], [-4.059, -2.344, -7.804], [-7.996, 4.67, -7.776], [-6.006, 1.113, -7.794], [-2.004, 8.105, -7.758], [-1.986, 1.165, -7.72], [-8.027, -2.317, -5.325], [-2.007, 8.11, -5.325], [-6.02, 1.158, -5.325], [-8.027, 4.634, -5.325], [-2.007, 1.158, -5.325], [-4.013, 4.634, -5.325], [-4.013, -2.317, -5.325], [-6.02, -1.158, -4.506], [-8.027, 2.317, -4.506], [-4.013, 2.317, -4.506], [-6.02, 5.793, -4.506], [-8.027, -4.634, -4.506], [-2.007, 5.793, -4.506], [-2.007, -1.158, -4.506], [-6.02, -1.158, -2.048], [-8.027, 2.317, -2.048], [-4.013, 2.317, -2.048], [-6.02, 5.793, -2.048], [-8.027, -4.634, -2.048], [-2.007, 5.793, -2.048], [-2.007, -1.158, -2.048], [-4.013, 0.0, -1.229], [-6.02, 3.476, -1.229], [-2.007, 3.476, -1.229], [-4.013, 6.951, -1.229], [-6.02, -3.476, -1.229], [-8.027, 0.0, -1.229], [-2.007, 10.427, -1.229], [-4.013, 0.0, 1.229], [-6.02, 3.476, 1.229], [-2.007, 3.476, 1.229], [-4.013, 6.951, 1.229], [-6.02, -3.476, 1.229], [-8.027, 0.0, 1.229], [0.0, 0.0, 1.229], [-2.007, 1.158, 2.048], [-4.013, 4.634, 2.048], [-8.027, -2.317, 2.048], [-2.007, 8.11, 2.048], [-4.013, -2.317, 2.048], [-6.02, 1.158, 2.048], [-8.027, 4.634, 2.048], [-2.007, 1.158, 4.506], [-4.013, 4.634, 4.506], [-8.027, -2.317, 4.506], [-2.007, 8.11, 4.506], [-4.013, -2.317, 4.506], [-6.02, 1.158, 4.506], [-8.027, 4.634, 4.506], [-8.027, -4.634, 5.325], [-2.007, 5.793, 5.325], [-6.02, -1.158, 5.325], [-8.027, 2.317, 5.325], [-2.007, -1.158, 5.325], [-4.013, 2.317, 5.325], [-6.02, 5.793, 5.325], [-8.046, 2.24, 7.752], [-6.167, -1.242, 7.736], [-1.993, -1.224, 7.738], [-4.012, 2.381, 7.802], [-6.067, 5.891, 7.812], [-1.988, 5.754, 7.85], [-8.041, -4.612, 7.898], [-4.073, -0.023, 8.359], [-6.105, 3.543, 8.486], [-10.024, 3.412, 8.614], [-3.989, 6.931, 8.715], [-2.032, 3.455, 8.818], [-8.08, 0.006, 8.827], [-6.054, -3.473, 8.918], [-3.264, -0.576, 10.559], [-6.082, -0.817, 10.572], [-6.713, 3.992, 10.831], [-9.843, 2.63, 10.993], [-3.793, 7.536, 11.202], [-2.32, 3.075, 11.323], [-6.926, 1.616, 11.699], [-6.194, -3.276, 11.836], [-5.661, 5.976, 12.027], [-4.488, 0.896, 12.136], [-2.333, 5.35, 12.503], [-1.313, 0.397, 12.549], [-7.823, -1.224, 12.618], [-8.708, 4.332, 12.576], [-4.726, 3.502, 12.753], [-4.013, -1.8, 12.821], [-9.42, 1.109, 13.266], [-8.414, -4.029, 13.422], [-7.293, 2.871, 14.205], [-6.077, 0.447, 14.329], [-3.752, 8.983, 14.416], [-4.128, 6.289, 14.43], [-7.054, 5.747, 14.416], [-6.347, -2.325, 14.427], [-2.747, 3.772, 14.56], [-3.13, 1.04, 14.55], [-8.871, -1.243, 15.183], [-7.823, -6.525, 15.186], [-5.082, 3.257, 15.939], [-4.046, -1.949, 15.969], [-6.932, -3.788, 16.734], [-7.919, 1.457, 16.672], [-2.687, 7.849, 16.758], [-1.672, 2.617, 16.796], [-2.039, -0.156, 16.76], [-3.07, 5.066, 16.734], [-6.575, -1.006, 16.701], [-7.556, 4.206, 16.698], [-5.588, 6.036, 17.43], [-4.578, 0.813, 17.423], [-8.799, -1.592, 18.333], [-9.791, 3.618, 18.308], [-3.637, 3.541, 19.066], [-2.646, -1.672, 19.044], [-5.45, -2.198, 19.026], [-6.439, 3.011, 19.028], [-6.803, 0.248, 19.026], [-7.805, 5.445, 19.044], [-3.297, 6.31, 19.063], [-2.291, 1.091, 19.083], [-8.334, -4.025, 19.767], [-9.329, 1.206, 19.748], [-5.531, 5.727, 20.672], [-4.507, 0.52, 20.669], [-8.413, 3.923, 21.372], [-7.395, -1.288, 21.36], [-2.155, 5.122, 21.402], [-1.169, -0.093, 21.397], [-3.554, 7.565, 21.358], [-2.532, 2.355, 21.426], [-6.038, -3.723, 21.332], [-7.011, 1.487, 21.348]]}, "structure_relaxed_in_r2scan": {"lattice_angstrom": [[-2.007, 10.427, 0.0], [-8.027, -6.951, 0.0], [-0.963, 4.555, 38.147]], "species": ["Hf", "Hf", "Hf", "Hf", "Hf", "Hf", "Ga", "Ga", "Hf", "Ga", "Ge", "Hf", "Hf", "Hf", "Hf", "Ge", "Hf", "Ge", "Ge", "Ge", "Ge", "Ge", "Ge", "Ge", "Ge", "Ge", "Hf", "Ge", "Ge", "Ge", "Ge", "Ge", "Ge", "Ge", "Ge", "Ge", "Ge", "Ge", "Ge", "Ge", "Ge", "Ge", "Ge", "Ge", "Ge", "Ge", "Ge", "Ge", "Ge", "Ge", "Ge", "Ge", "Ge", "Ge", "Ge", "Ge", "Ge", "Ge", "Ge", "Ge", "Ge", "Ge", "Ge", "Ge", "Ge", "Ge", "Ge", "Ge", "Ge", "Ge", "Ge", "Ge", "Ge", "Ge", "Ge", "Ge", "Ge", "Ge", "Ge", "Ge", "Ge", "Ge", "Ge", "Ge", "Ge", "Ge", "Ge", "Ge", "Ge", "Ge", "Ge", "Ge", "Ge", "Ge", "Ge", "Ge", "Ge", "Ge", "Ge", "Ge", "Ge", "Ge", "Ge", "Ge", "Ge", "Ge", "Ge", "Ge", "Ge", "Ge", "Ge", "Ge", "Ge", "Ge", "Ge", "Hf", "Ge", "Ge", "Ge", "Ge", "Ge", "Ge", "Ge", "Ge", "Ge", "Ge", "Ge", "Ge", "Hf", "Hf", "Hf", "Hf", "Ga", "Hf", "Ge", "Hf", "Hf", "Ga", "Ga", "Hf", "Hf", "Hf", "Hf", "Hf", "Hf", "Hf", "Hf", "Hf", "Ga", "Ga", "Ga", "Ga", "Hf", "Hf", "Hf", "Hf", "Hf", "Hf", "Hf", "Hf", "Ga", "Ga", "Ga", "Ga", "Hf", "Hf", "Hf", "Hf", "Hf", "Hf", "Hf", "Hf", "Ga", "Ga", "Ga", "Ga"], "cartesian_positions_angstrom": [[-5.123, 3.993, -16.002], [-4.092, -1.227, -15.953], [-8.297, -3.597, -15.344], [-9.29, 1.571, -15.244], [-3.179, 1.504, -14.582], [-4.995, -4.29, -14.474], [-2.851, 4.324, -14.47], [-6.321, -1.766, -14.442], [-6.078, 0.967, -14.437], [-1.824, -0.858, -14.42], [-7.363, 3.436, -14.392], [-4.049, 6.763, -14.346], [-7.817, -6.099, -13.719], [-8.838, -0.883, -13.512], [-5.12, 3.783, -12.848], [-1.441, 2.959, -12.884], [-4.011, -1.414, -12.802], [-2.112, 8.51, -12.604], [-7.017, -3.418, -12.652], [-4.636, 1.247, -12.104], [-5.653, 6.337, -12.08], [-3.03, 5.407, -11.935], [-6.436, -0.946, -11.86], [-6.895, 2.632, -11.06], [-4.062, 7.938, -11.018], [-0.149, 0.254, -11.054], [-7.806, 5.194, -11.027], [-8.194, 0.504, -10.972], [-2.881, 3.039, -10.952], [-2.799, 0.135, -10.777], [-5.988, -3.494, -8.875], [-6.112, 3.417, -8.705], [-3.993, 7.041, -8.636], [-2.066, 3.438, -8.605], [-9.987, 3.503, -8.558], [-8.035, -0.041, -8.579], [-3.945, -0.03, -8.567], [-7.987, -2.4, -7.868], [-4.072, 4.637, -7.871], [-4.062, -2.354, -7.796], [-7.992, 4.691, -7.759], [-6.003, 1.132, -7.793], [-1.969, 8.112, -7.757], [-1.992, 1.151, -7.719], [-8.027, -2.317, -5.325], [-2.007, 8.11, -5.325], [-6.02, 1.158, -5.325], [-8.027, 4.634, -5.325], [-2.007, 1.158, -5.325], [-4.013, 4.634, -5.325], [-4.013, -2.317, -5.325], [-6.02, -1.158, -4.506], [-8.027, 2.317, -4.506], [-4.013, 2.317, -4.506], [-6.02, 5.793, -4.506], [-8.027, -4.634, -4.506], [-2.007, 5.793, -4.506], [-2.007, -1.158, -4.506], [-6.02, -1.158, -2.048], [-8.027, 2.317, -2.048], [-4.013, 2.317, -2.048], [-6.02, 5.793, -2.048], [-8.027, -4.634, -2.048], [-2.007, 5.793, -2.048], [-2.007, -1.158, -2.048], [-4.013, 0.0, -1.229], [-6.02, 3.476, -1.229], [-2.007, 3.476, -1.229], [-4.013, 6.951, -1.229], [-6.02, -3.476, -1.229], [-8.027, 0.0, -1.229], [-2.007, 10.427, -1.229], [-4.013, 0.0, 1.229], [-6.02, 3.476, 1.229], [-2.007, 3.476, 1.229], [-4.013, 6.951, 1.229], [-6.02, -3.476, 1.229], [-8.027, 0.0, 1.229], [0.0, 0.0, 1.229], [-2.007, 1.158, 2.048], [-4.013, 4.634, 2.048], [-8.027, -2.317, 2.048], [-2.007, 8.11, 2.048], [-4.013, -2.317, 2.048], [-6.02, 1.158, 2.048], [-8.027, 4.634, 2.048], [-2.007, 1.158, 4.506], [-4.013, 4.634, 4.506], [-8.027, -2.317, 4.506], [-2.007, 8.11, 4.506], [-4.013, -2.317, 4.506], [-6.02, 1.158, 4.506], [-8.027, 4.634, 4.506], [-8.027, -4.634, 5.325], [-2.007, 5.793, 5.325], [-6.02, -1.158, 5.325], [-8.027, 2.317, 5.325], [-2.007, -1.158, 5.325], [-4.013, 2.317, 5.325], [-6.02, 5.793, 5.325], [-8.038, 2.207, 7.75], [-6.149, -1.241, 7.751], [-1.954, -1.232, 7.723], [-4.013, 2.375, 7.824], [-6.049, 5.877, 7.811], [-1.966, 5.764, 7.817], [-8.023, -4.638, 7.875], [-4.02, -0.043, 8.357], [-6.124, 3.531, 8.502], [-9.993, 3.401, 8.602], [-3.968, 6.921, 8.69], [-2.0, 3.472, 8.741], [-8.078, -0.022, 8.828], [-6.042, -3.503, 8.878], [-3.296, -0.673, 10.576], [-6.114, -0.721, 10.615], [-6.744, 4.038, 10.853], [-9.93, 2.73, 11.012], [-3.773, 7.556, 11.189], [-2.392, 3.206, 11.204], [-6.901, 1.666, 11.73], [-6.172, -3.252, 11.7], [-5.634, 6.004, 12.033], [-4.451, 0.901, 12.156], [-2.264, 5.326, 12.577], [-1.437, 0.843, 12.164], [-7.746, -1.187, 12.672], [-8.696, 4.437, 12.559], [-4.761, 3.499, 12.776], [-4.08, -1.812, 12.854], [-9.45, 1.103, 13.216], [-8.372, -3.945, 13.479], [-7.324, 2.86, 14.243], [-6.034, 0.466, 14.349], [-3.751, 9.001, 14.359], [-4.126, 6.276, 14.414], [-7.032, 5.745, 14.436], [-6.33, -2.317, 14.482], [-2.754, 3.762, 14.554], [-3.092, 1.028, 14.542], [-8.864, -1.253, 15.22], [-7.866, -6.494, 15.117], [-5.086, 3.242, 15.89], [-4.013, -1.97, 15.937], [-6.92, -3.781, 16.769], [-7.913, 1.45, 16.719], [-2.688, 7.837, 16.717], [-1.654, 2.607, 16.79], [-2.038, -0.164, 16.756], [-3.08, 5.059, 16.733], [-6.547, -0.998, 16.713], [-7.576, 4.203, 16.68], [-5.599, 6.028, 17.437], [-4.558, 0.832, 17.438], [-8.794, -1.589, 18.3], [-9.786, 3.618, 18.26], [-3.652, 3.554, 19.069], [-2.646, -1.657, 19.046], [-5.447, -2.183, 19.044], [-6.448, 3.027, 19.025], [-6.803, 0.267, 19.041], [-7.816, 5.453, 19.067], [-3.297, 6.33, 19.048], [-2.273, 1.105, 19.075], [-8.33, -3.999, 19.8], [-9.325, 1.232, 19.766], [-5.526, 5.742, 20.668], [-4.499, 0.53, 20.642], [-8.432, 3.955, 21.428], [-7.399, -1.257, 21.375], [-2.17, 5.162, 21.38], [-1.17, -0.07, 21.384], [-3.56, 7.594, 21.335], [-2.543, 2.374, 21.425], [-6.028, -3.706, 21.357], [-6.996, 1.513, 21.338]]}}], "notes_on_the_results": {"notes": ["at electron barriers under 0.28 eV the Fermi level is inside r²SCAN's own conduction band, whose electrons may hold the barrier up", "in all of its cells the two crystals have mixed, so the interface isn't abrupt: the barrier there is that of the mixed layer found, and not of the contact's own crystal and face, and the interface energy includes the heat of that reaction, as far as this thin cell and short search let it go", "the search could add or remove atoms at the chemical potentials given, as if from a reservoir, and the interface energy includes what that gained; had the two crystals been their only source, with pure elements left over, the same cells would give 0.40 J/m², or less if those elements reacted in turn"]}, "run_times": ["structure search with the learned potential PET-MAD, 6 runs (102 to 183 atoms): 567 to 1,233 s each on 16 vCPUs (AMD EPYC, Intel Xeon).", "r²SCAN relaxation in our DFT code, 2 runs (176 to 183 atoms): 506 to 733 s each on 60 vCPUs (AMD EPYC, Intel Xeon).", "r²SCAN single point in our DFT code (183 atoms): 1,900 s on 60 vCPUs (AMD EPYC).", "r²SCAN relaxation in our DFT code, 2 runs (102 to 169 atoms): 166 to 281 s each on 16 vCPUs (AMD EPYC, Intel Xeon).", "r²SCAN single point in our DFT code (102 atoms): 197 s on 16 vCPUs (Intel Xeon).", "r²SCAN single point in our DFT code, 2 runs (169 to 176 atoms): 326 to 495 s each on 60 vCPUs (AMD EPYC)."]}